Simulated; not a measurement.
{"step": "CH3Br* → CH3* + Br*", "face": "ScSi(010)", "about": "Part of a network of reactions for the thermal atomic layer deposition of ScSi on itself. The slab was cut from the crystal at rev-vdW-DF2's lattice (a = 3.975, b = 9.870, c = 3.658 Å), and is 7.6 Å thick, with its lowest 50% of atoms held and Sc and Si outermost. In rev-vdW-DF2 it had the lowest surface energy of 26 endings of 9 low-index faces that aren't polar, each in its smallest cell, at chemical potentials midway between those of the film's equilibria with its two neighbouring solids. In rev-vdW-DF2's tests of this slab with Cl, CO and an adatom, a finer k-mesh than the energies' moved an energy of adsorption by up to 0.01 eV (0.6%), a wider cell (where the site was the same) by 0.007 eV (0.3%), and more held layers by 0.02 eV (1.1%), where the percentages are of those energies' mean size. Its low work function can bring the program's warning of density in the vacuum, but 7.5 Å more vacuum moved the energies of HN(CH₃)₂, CH₃ and Br by at most 0.001 eV (0.1% of their binding).", "method": "Plane-wave PAW DFT in our DFT code. rev-vdW-DF2 made the structures and vibrations, from starts that learned potentials proposed, and r²SCAN+rVV10, optB88-vdW and RPBE are single points on those structures. optB88-vdW is close kin to rev-vdW-DF2, so their agreement shows little, and RPBE has no dispersion, so it binds large fragments too weakly. A star marks what is adsorbed. Each fragment is alone in its cell on a clean face, where a film that grows is crowded and rough. Energies are electronic, with no zero-point energy unless they say so. The slab is Sc32Si32, with its lowest 32 atoms held, in a cell of 1.16 nm² by 25 Å, with a dipole correction. Its k-mesh is 2×2 shifted for structures and 3×3 for energies, which are extrapolated from a Gaussian smearing of 0.2 eV. Each energy had a search for lower electronic states. rev-vdW-DF2's also tested for a magnet, and the other methods have spin only where it found one. Wavenumbers are with the slab held still, so by the reduced mass the stretch of a bond to one of its atoms is too low, by up to about half where that atom is much the lighter. Reactants and products are each at their lowest found, and apart, from runs that aren't among those timed here. Free molecules and solids were relaxed in rev-vdW-DF2 too, in cells and meshes of their own, and each method has one cutoff for them and the slab. Atoms count as bonded within 1.22 times the sum of their covalent radii plus 0.1 Å, and hollows of different stacking aren't told apart.", "search": "The learned potential PET-MAD began 18 scans and 40 guesses with the bonds half made, and refined the lowest, which it also tried at 24 other places. Another learned potential climbed from 32 copies of the lowest tops. DFT tried 3 of the lowest paths, and a lower one may exist. Moves between sites and conformers are taken to be faster than the step. One calculator jumped between all these structures, which is the likely cause of any warning on its trajectory's energy.", "known_errors": ["Against 15 barriers of small molecules on Ru, Rh, Ir and NiAl, derived from measurements (three are those of functionals that match molecular beams, one of them RPBE), the mean absolute error was 0.41 eV (46% of the mean size) in rev-vdW-DF2, 0.50 (55%) in r²SCAN+rVV10, 0.35 (39%) in optB88-vdW and 0.16 (18%) in RPBE. On average rev-vdW-DF2 put the 7 from the gas 0.56 eV (77%) too low, the 5 splittings on the surface 0.29 eV (31%) too low and the 3 recombinations 0.28 eV (22%) too high. In rev-vdW-DF2, 29 differences between them of over 0.2 eV (0.87 on average) were 58% off, and 86% had the right sign. So rev-vdW-DF2 missed our pass mark (0.2 eV and 25%, with differences under 50% off and 85% right in sign). RPBE met it. Trends between faces are barely tested. No measured case had a halogen, a precursor or a large ligand, or was on Mo or a silicide.", "A random 162 steps were searched again on PET-MAD alone, about three times as hard and from another seed. In rev-vdW-DF2 its top was over 0.1 eV lower (about 14% of a typical barrier) in 24, and that much higher in 11. Only 10 of the lower ones were converged saddles that lead to the products, and those were at most 0.5 eV lower.", "As a test of the program alone, VASP made r²SCAN+rVV10 single points on the same structures for 1099 steps of smaller fragments without spin. Its barriers differed from our DFT code's by a mean 0.004 eV (0.6% of their mean size), and by at most 0.03."], "outcome": "The top is a saddle that was converged on DFT's forces, with a negative curvature along its mode. DFT relaxations from its two sides gave the structures before and after it. Those could stop at 0.05 eV/Å, so either may be a shelf and no true minimum.", "top_above_the_reactants_eV": {"rev-vdW-DF2": 0.09, "r²SCAN+rVV10": 0.04, "optB88-vdW": 0.05, "RPBE": 0.03, "range": "0.06 eV, of values near zero (0.05 eV without RPBE)"}, "top_above_the_free_molecule_eV": {"rev-vdW-DF2": -0.65, "r²SCAN+rVV10": -0.69, "optB88-vdW": -0.73, "RPBE": -0.16, "range": "0.57 eV, 102% of their mean size (0.08 eV without RPBE)", "signs": "agree"}, "reaction_energy_eV": {"rev-vdW-DF2": -2.57, "r²SCAN+rVV10": -2.83, "optB88-vdW": -2.67, "RPBE": -2.56, "range": "0.27 eV, 10% of their mean size (0.26 eV without RPBE)", "signs": "agree"}, "rates": {"about": "By transition-state theory, at kT/h over the highest in free energy of the top and the two sides, with no tunnelling, diffusion or count of equivalent paths. Where two fragments meet, a constant is per site, and is to be multiplied by both coverages. The adsorbate's atoms vibrate harmonically on a rigid slab, with imaginary modes and those under 50 cm⁻¹ raised to that, which understates the entropy of what is loosely bound.", "°C": [200, 300, 400], "forward": "In every method its free energy only falls, so it's at the theory's ceiling of kT/h, about 1e13 per s.", "backward": {"rev-vdW-DF2_zero_point_change_to_the_top_eV": 0.01, "rev-vdW-DF2_prefactor_over_the_top_at_300_°C_per_s": "5.6e+13", "log10_rate_constant_per_s": {"rev-vdW-DF2": [-14.8, -9.9, -6.4], "r²SCAN+rVV10": [-17.6, -12.1, -8.3], "optB88-vdW": [-15.9, -10.7, -7.1], "RPBE": [-14.7, -9.8, -6.3], "range": [2.9, 2.3, 2.0], "range_without_RPBE": [2.8, 2.2, 1.9]}}, "from_the_gas": {"about": "Of an ideal gas that is trapped at every collision, and then either leaves or takes this step, on 15 sites a nm².", "collisions_per_site_and_s_at_10_Pa": [8300.0, 7500.0, 6900.0], "log10_chance_per_collision": {"rev-vdW-DF2": [0.0, 0.0, 0.0], "r²SCAN+rVV10": [0.0, 0.0, 0.0], "optB88-vdW": [0.0, 0.0, 0.0], "RPBE": [-0.6, -0.7, -0.7], "range": [0.6, 0.7, 0.7], "range_without_RPBE": [0.0, 0.0, 0.0]}}}, "in_rev-vdW-DF2": {"apart": {"CH3Br*": "Br to 2 Sc", "Br*": "Br to 2 Sc", "CH3*": "C to 2 Sc"}, "along_the_path": {"before": {"eV_against_the_top_on_the_structures_mesh": -0.06, "parting_C1–Br5_Å": 2.05, "bonded": "Br to 2 Sc"}, "top": {"eV_against_the_top_on_the_structures_mesh": 0.0, "parting_C1–Br5_Å": 2.29, "bonded": "Br to 2 Sc"}, "after": {"eV_against_the_top_on_the_structures_mesh": -2.69, "parting_C1–Br5_Å": 3.92, "bonded": "C to 2 Sc; Br to 2 Sc"}}, "at_the_top": {"bonds_to_the_slab_Å": {"Br5–Sc(s)": [2.85, 2.9]}, "own_bonds_Å": {"C1–H2": 1.09, "C1–H3": 1.09, "C1–H4": 1.09, "C1–Br5": 2.29}, "bader_charge_e": -0.46, "bader_charges_e": {"C1": -0.09, "H2": 0.02, "H3": 0.03, "H4": 0.03, "Br5": -0.45}, "work_function_eV": {"clean": 2.93, "with_it": 3.02}, "d_band_centre_of_the_bonded_atoms_when_clean_eV": 1.38, "moment_of_the_cell_μB": 0.38, "largest_move_of_a_slab_atom_Å": 0.11, "wavenumbers_cm-1": "243i 45 50 54 71 80 100 638 661 975 1376 1381 2985 3135 3147", "structure_Å": "C1 0.00 0.00 3.73; H2 0.87 -0.19 3.10; H3 0.17 0.64 4.59; H4 -0.64 -0.86 3.90; Br5 -1.28 1.29 2.33; Sc(s) -2.24 -0.16 0.08; Sc(s) 0.15 2.43 0.08"}}, "notes": ["No barrier was sought between the gas and its adsorbed state."], "run_times": ["a search for a fragment's poses with the learned potential PET-MAD (69 atoms): 98 s on 16 vCPUs (AMD EPYC).", "a search for a step's saddles with the learned potential PET-MAD (69 atoms): 780 s on 16 vCPUs (AMD EPYC).", "rev-vdW-DF2 search for a saddle and its ends in our DFT code, with the learned potential PET-MAD choosing the steps, 3 runs (69 atoms): 482 to 917 s each on 16 vCPUs (AMD EPYC, Intel Xeon).", "rev-vdW-DF2 relaxation of a slab in our DFT code (64 atoms): 66 s on 16 vCPUs (Intel Xeon).", "rev-vdW-DF2 single point on a slab in our DFT code, with a search for lower electronic states, 4 runs (64 to 69 atoms): 26 to 783 s each on 16 vCPUs (AMD EPYC, Intel Xeon).", "r²SCAN+rVV10 single point on a slab in our DFT code, with a search for lower electronic states, 3 runs (64 to 69 atoms): 99 to 1,412 s each on 16 vCPUs (AMD EPYC, Intel Xeon).", "optB88-vdW single point on a slab in our DFT code, with a search for lower electronic states, 3 runs (64 to 69 atoms): 34 to 232 s each on 16 vCPUs (AMD EPYC).", "RPBE single point on a slab in our DFT code, with a search for lower electronic states, 3 runs (64 to 69 atoms): 48 to 284 s each on 16 vCPUs (AMD EPYC, Intel Xeon).", "searches for saddles and their ends with a learned potential, and not DFT (69 atoms): 19 s on one shared H100.", "rev-vdW-DF2 force constants of an adsorbate by finite differences in our DFT code, 2 runs (69 atoms): 427 to 1,339 s each on 16 vCPUs (AMD EPYC, Intel Xeon)."]}